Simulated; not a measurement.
{"formula": "SiO2", "space_group": "P3_221", "property": "piezoelectric response", "method": {"name": "r²SCAN, from the Berry phases and stresses of strained cells, the Born charges and the vibrations at Γ, at 0 K", "program": "dft", "known_error": "In our tests of r²SCAN on three crystals like wurtzite, d₃₃ was 2 to 20% from the measured one, and a soft crystal's coefficients, or those whose electrons' and atoms' parts largely cancel, can be much further off."}, "notes": ["The coefficients are the independent ones of one domain, in Voigt's notation, with x along a and y in the plane of a and b. e is for a held strain, and d for a free crystal.", "The remaining notes are on the crystal's structure and ground state.", "The gap in r²SCAN is typically 20 to 30% too narrow, by our tests."], "structure": {"cell": {"a": 4.922, "c": 5.417}, "sites": [["Si", "3a", 0.4692, 0, "2/3"], ["O", "6c", 0.1446, 0.7313, 0.5485]], "relaxed_in": "r²SCAN", "starting_structure": "a measured one from the Crystallography Open Database"}, "values": {"largest_longitudinal_e_C_per_m2": 0.17, "largest_longitudinal_d_pC_per_N": 2.4, "largest_shear_d_pC_per_N": 4.8, "size_of_hydrostatic_d_pC_per_N": 0.0, "largest_longitudinal_g_mV_m_per_N": 59.5, "largest_thickness_coupling_k2_percent": 0.9, "largest_shear_thickness_coupling_k2_percent": 1.9, "largest_clamped_film_e31f_C_per_m2": 0.19, "largest_harvesting_figure_GPa": 0.9, "e_C_per_m2": {"e11": 0.17, "e14": 0.05}, "d_pC_per_N": {"d11": 2.4, "d14": -0.7}, "elastic_constants_GPa": {"C11": 85.8, "C12": 8.4, "C13": 12.0, "C33": 106, "C44": 58.9, "C14": 18.3}}, "measured": ["Measured: C11 86.8 GPa (α-quartz, single crystal, 293 K, ultrasonic).", "Measured: C11 86.8 GPa (296 K, ultrasonic pulse-echo).", "Measured: C11 86.05 GPa (α-quartz, single crystal, 298 K).", "Measured: C12 6.99 GPa (quartz, single crystal, constant electric field).", "Measured: C12 7.04 GPa (quartz, single crystal).", "Measured: C12 7.1 GPa (α-quartz, 300 K, constant electric field, adiabatic).", "Measured: C13 11.9 GPa (experiment quoted from Kushibiki et al.).", "Measured: C13 11.91 GPa (quartz, single crystal, constant electric field).", "Measured: C13 12 GPa (α-quartz, single crystal, 293 K, ultrasonic).", "Measured: C33 105.8 GPa (quartz).", "Measured: C33 107.2 GPa (alpha quartz, single crystal).", "Measured: C44 58.2 GPa (α quartz, single crystal).", "Measured: C44 58.14 GPa (303 K, resonant ultrasound spectroscopy).", "Measured: C44 58.26 GPa (α-quartz).", "Measured: piezoelectric coefficient d14 0.73 pC/N (quartz, single crystal, left-handed quartz, IRE sign convention).", "Measured: piezoelectric coefficient d14 0.727 pC/N (α-quartz, single crystal, 298 K).", "Measured: piezoelectric coefficient d14 0.7 pC/N (α-quartz, single crystal, left-handed quartz).", "Measured: piezoelectric coefficient e14 -0.041 C/m² (α-quartz, single crystal).", "Measured: piezoelectric coefficient e14 -0.041 C/m² (α-quartz, single crystal, left-handed)."], "ground_state": {"method": "r²SCAN", "program": "dft", "energy_above_hull_meV_per_atom": 0, "magnetic_order": "none"}, "notes_on_the_results": {"notes": ["The longitudinal e is largest in size along a, at +0.17 C/m². Of that, −0.14 comes from the electrons with the atoms held, and +0.31 from the atoms' shifts, to which the vibration at 1072 cm⁻¹ (76% O and 24% Si, by kinetic energy) gives +0.23.", "A plate's most nearly longitudinal thickness vibration has a coupling k² of up to 0.9%, with the plate's normal along a. Along it, the static permittivity with the cell held is 4.4, and the stiffness against stretching is 86 GPa. A shear thickness vibration's k² is up to 1.9%, with the normal along (x, y, z) = (0.00, −1.00, 0.09).", "In a film that its substrate holds in the plane, the transverse coefficient e₃₁,f, which is the charge on its faces for a stretch in the plane, is up to 0.19 C/m² in size, with the film's normal along a. The harvesting figure e₃₁,f²/ε is up to 0.9 GPa, with the normal along a, where the film's relative permittivity is 4.4.", "In size, the largest longitudinal d is 2.4 pC/N, along a. The largest voltage coefficient g of a plate with electrodes on its faces, which is d over the free crystal's permittivity, both along its normal, is 59.5 mV m/N, along a. The largest shear coefficient of any cut is 4.8 pC/N in size, with the field along (x, y, z) = (0.00, −1.00, 0.07), and the shear in a plane that contains the field. The crystal isn't polar, so an equal pressure on all sides gives no polarisation."]}, "run_times": {"this_property": ["r²SCAN DFPT Γ-point phonons, permittivity and Born charges with their ground state (9 atoms, 5×5×5 k-mesh): 54 s on 16 vCPUs (Intel Xeon).", "r²SCAN single point with Berry-phase polarisation, 5 runs (9 atoms, 5×5×5 k-mesh): 5 to 9 s each on 4 vCPUs (AMD EPYC), summing to 37 s.", "Together these used 17 vCPU-minutes."]}}